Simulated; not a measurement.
{"formula": "LaN", "space_group": "Fm-3m", "property": "relaxed structure and ground state", "method": {"name": "revPBE", "program": "dft", "in_general": "The crystal is relaxed with density functional theory in a plane-wave PAW code, using revPBE, a GGA functional, with spin. DFT starts from a learned potential's guess (PET-MAD or PET-OMat) where that lies near the starting structure, and from the starting structure too where the guess goes far. A few collinear magnetic orders are tried wherever a moment survives, and the relaxation keeps the starting symmetry unless such an order lowers it. All this is at 0 K, for perfectly ordered crystals, without zero-point energy, spin–orbit coupling, a Hubbard U or long-range dispersion forces."}, "structure": {"cell": {"a": 5.337}, "sites": [["La", "4a", 0, 0, 0], ["N", "4b", 0.5, 0.5, 0.5]], "relaxed_in": "revPBE", "starting_structure": "a measured one from the Crystallography Open Database", "before_relaxation": {"space_group": "Fm-3m", "cell": {"a": 5.29}, "sites": [["La", "4a", 0, 0, 0], ["N", "4b", 0.5, 0.5, 0.5]]}}, "values": {"volume_Å3_per_atom": 19.01, "density_g_per_cm3": 6.68, "formation_energy_eV_per_atom": -1.156, "band_gap_eV": 0.08, "least_direct_gap_eV": 0.08, "magnetic_order": "none"}, "measured": ["Measured at an unlisted temperature: a = 5.290 Å (Monatshefte für Chemie 111, 1185, 1980; COD 1537959). The relaxed volume is 2.7% larger."], "notes_on_the_results": {"notes": ["Relaxed LaN: space group Fm-3m, 2 atoms in the primitive cell, 19.01 Å³ per atom, 6.68 g/cm³", "Neighbours: La has 6 N at 2.67 Å and 12 La at 3.77 Å [LaN₆ octahedron]. N has 6 La at 2.67 Å.", "Formation energy: −1.156 eV per atom, from double hcp La (space group P6_3/mmc) and N₂ molecules.", "Magnetism: no moments. No lower state came from starting with parallel spins.", "Band gap (revPBE): 0.08 eV, direct, at X."]}, "run_times": {"this_calculation": ["revPBE single point, 5 runs (2 atoms): from 1 s (11×11×11 k-mesh, light settings) to 3 s (14×14×14 k-mesh) on 4 vCPUs, summing to 9 s.", "revPBE relaxation, 3 runs (2 atoms): from 1 s (13×13×13 k-mesh, 2 steps) to 4 s (18×18×18 k-mesh, 4 steps) on 4 vCPUs (AMD EPYC), summing to 8 s.", "revPBE single point with band energies, 2 runs (2 atoms, 11×11×11 k-mesh): 1 s (bands at 177 k-points) and 1 s (bands at 17 k-points) on 4 vCPUs (AMD EPYC).", "Together these used 76 vCPU-seconds."]}}